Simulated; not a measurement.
{"formula": "RbSr2NpO6", "space_group": "P2_1/c", "property": "refractive index and optical absorption", "method": {"name": "r²SCAN by independent particles, moved to HSE06's gap, without excitons, local fields, phonons or spin–orbit coupling", "program": "dft", "known_error": "In our tests on 54 crystals with direct gaps over 1.2 eV, it missed the refractive index measured below the gap by 3% on average, while Abbe numbers were about a quarter too high, and absorption near the edge was often only half the measured."}, "notes": ["The onsets share the error of HSE06's gap. In our three tests on gaps that end in an empty f level, HSE06 without spin–orbit coupling lay 0 to 1.1 eV above the measured optical gap.", "The remaining notes are on the crystal's structure and ground state.", "Where empty 5f levels set the gap, that in r²SCAN can be far narrower than a hybrid functional's, and we haven't tested it against measurement.", "With spin–orbit coupling a gap in r²SCAN is usually too narrow, so it needn't be nearer the real one than the gap without."], "caution": "Some of these results are doubtful; see the notes after them.", "values": {"refractive_index_at_long_wavelengths": 1.9, "electronic_permittivity": 3.61, "refractive_index_at_589_nm": 1.95, "refractive_index_at_589_nm_by_polarisation": {"along b": 1.94, "nearly perpendicular to the ab plane": 1.95, "at 9° from a": 1.97}, "birefringence_at_long_wavelengths": 0.036, "birefringence_at_589_nm": 0.037, "abbe_number": 23, "onset_of_direct_absorption_at_1_per_μm_eV": 3.31, "onset_above_band_gap_eV": 0.13, "onset_of_direct_absorption_at_10_per_μm_eV": 4.41, "direct_absorption_at_589_nm_per_μm": 0, "efficiency_of_an_ideal_solar_cell_0.5_μm_thick_by_direct_absorption_percent": 1.4}, "structure": {"cell": {"a": 6.039, "b": 6.48, "c": 10.757, "beta": 123.39}, "sites": [["Rb", "2a", 0, 0, 0], ["Sr", "4e", 0.2148, 0.0186, 0.7204], ["Np", "2d", 0.5, 0, 0.5], ["O", "4e", 0.2018, 0.1481, 0.4886], ["O", "4e", 0.2208, 0.7118, 0.8621], ["O", "4e", 0.4552, 0.1508, 0.3222]], "relaxed_in": "r²SCAN", "starting_structure": "a calculated one from the Alexandria database"}, "ground_state": {"method": "r²SCAN", "program": "dft", "energy_above_hull_meV_per_atom": 27, "magnetic_order": "none"}, "notes_on_the_results": {"notes": ["Every transition is moved up by 1.75 eV, which makes the least direct gap 3.22 eV, as in HSE06. The band gap in HSE06 is 3.19 eV, and without phonons nothing is absorbed between the two.", "The transition across r²SCAN's least direct gap, at Γ, is forbidden or nearly so: its Kane energy 2|p|²/m is under 0.01 eV. No transition at that point up to 3.0 eV higher has a mean Kane energy of 1 eV.", "Some polarisation reaches 1 per μm at 3.27 eV, and at 3.45 eV all of them do, a spread of 0.18 eV. The first polarisation lies nearly perpendicular to the ab plane and the last at 8° from a, 79° apart. In between, the strongest absorption falls back to 1.1 per μm, at 3.42 eV.", "Up to 10 eV, the mean ε₂, smoothed by 0.1 eV, has peaks of 4.0 at 4.7 eV, 1.3 at 6.0 eV, 6.9 at 7.4 eV and 3.9 at 8.9 eV.", "Sunlight (AM1.5G) offers 1.1 mA/cm² above the band gap of 3.19 eV, of which a film 500 nm thick on a mirror, with no reflection at its front, absorbs 0.5. With only the radiative loss of a perfect absorber with that gap, a film's efficiency would be 1.4%. That is as uncertain as the absorption near the edge.", "The shift exceeds the gap that it corrects, so the strength of the absorption near the edge is uncertain. With an empty 5f shell, the real absorption can begin far under HSE06's gap. UO₃'s begins about 1 eV under it (Wei et al., Chem. Sci. 16, 6744, 2025), and uranyl salts absorb from 2.5 eV (Skrodzki et al., Sci. Rep. 8, 11629, 2018), though our HSE06 gives UO₂F₂ a gap of 5.0 eV. If p, d or f levels of Np form a band edge, spin–orbit coupling mixes them, which can brighten a weak or forbidden transition, though not one that parity forbids, and can shrink the spread between polarisations. r²SCAN misplaces the f levels of Np, so the transitions from or to them are unreliable.", "Spin–orbit coupling, which is left out, narrows the least direct gap by 0.40 eV, and may move the onsets by as much. A solar cell's efficiency could be far from this one."]}, "run_times": {"this_property": ["HSE06 single point with band energies (20 atoms, 54 k-points, bands at 6 k-points): 6.1 min on 16 vCPUs (Intel Xeon).", "r²SCAN single point with independent-particle optics, 2 runs (20 atoms, 60 k-points): 1.7 min (1 k-point for the optics, 72 empty bands) and 19 min (115 empty bands, k·p interpolation between the k-points) on 4 vCPUs (Intel Xeon).", "Together these used 3.0 vCPU-hours."]}}